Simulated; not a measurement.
{"formula": "YbPd2Ge2", "space_group": "I4/mmm", "property": "relaxed structure and formation energy", "method": {"name": "r²SCAN", "program": "dft", "known_error": "On alloys and other crystals with few anions or none in our tests, it missed measured formation enthalpies by 0.05 eV per atom and volumes by 1.5% on average."}, "notes": ["A learned potential took the relaxation's first steps, and DFT finished it. No distortion of lower symmetry was looked for, except any that an order of spins or orbitals brings, so the crystal may be unstable against one.", "The values with spin–orbit coupling rest on a further run, with no atom moved. All the others leave it out.", "The hull is built from a list of measured and predicted phases of these elements, in the same method. Most of those were relaxed by a learned potential and then loosely by DFT, which in a few left the potential's cell as it was.", "In our tests the cohesive energies of 22 transition metals missed by 0.4 eV per atom on average, and a compound carries its elements' errors in proportion.", "The states at the Fermi level are averaged over about 0.1 eV.", "The formation energy is relative to fcc Yb, fcc Pd (ferromagnetic in r²SCAN, unlike the real metal; the moments lower that metal by about 10 meV per Pd atom) and diamond Ge.", "Our list of phases has no other structure of this formula, so none was compared.", "r²SCAN binds trivalent Yb too weakly, by about 0.6 eV for each Yb atom beyond its usual error, and divalent YbCl₂ by 0.4, in our tests against measurement. It also puts Yb's filled 4f levels too high, which narrows the gap of a compound of divalent Yb or closes it."], "caution": "Some of these results are doubtful; see the notes after them.", "structure": {"cell": {"a": 4.245, "c": 10.173}, "sites": [["Yb", "2a", 0, 0, 0], ["Pd", "4d", 0, 0.5, 0.25], ["Ge", "4e", 0, 0, 0.3796]], "relaxed_in": "r²SCAN", "before_relaxation": {"source": "a calculated one from the Materials Project", "space_group": "I4/mmm", "cell": {"a": 4.342, "c": 10.088}, "sites": [["Yb", "2a", 0, 0, 0], ["Pd", "4d", 0, 0.5, 0.25], ["Ge", "4e", 0, 0, 0.3765]]}}, "values": {"formation_energy_eV_per_atom": -0.762, "energy_above_hull_meV_per_atom": 0, "cohesive_energy_eV_per_atom": 4.36, "band_gap_eV": 0.0, "states_at_fermi_level_per_eV_per_atom": 0.83, "unenhanced_sommerfeld_coefficient_mJ_per_K2_per_mol_of_atoms": 1.94, "density_g_per_cm3": 9.62, "volume_Å3_per_atom": 18.33, "magnetic_order": "none", "formation_energy_with_spin_orbit_eV_per_atom": -0.765, "band_gap_with_spin_orbit_eV": 0.0, "states_at_fermi_level_with_spin_orbit_per_eV_per_atom": 1.36, "dimensions_of_bonding": 3, "is_polar": false, "nearest_neighbours_Å": {"Ge–Ge": 2.45, "Pd–Ge": 2.5, "Yb–Ge": 3.24}, "neighbours": {"Yb": "8 Ge at 3.24 Å and 8 Pd at 3.31 Å [2 more Ge at 3.86 Å]", "Pd": "4 Ge at 2.50 Å, 4 Pd at 3.00 Å and 4 Yb at 3.31 Å", "Ge": "1 Ge at 2.45 Å, 4 Pd at 2.50 Å and 4 Yb at 3.24 Å [1 more Yb at 3.86 Å]"}, "lowest_mixture_of_other_formulas": [{"formula": "Yb3Pd4Ge4", "space_group": "Immm", "share_of_atoms": 0.44, "formation_energy_eV_per_atom": -0.847, "structure_is_from": "the Materials Project"}, {"formula": "YbPd6Ge4", "space_group": "P-6m2", "share_of_atoms": 0.293, "formation_energy_eV_per_atom": -0.65, "structure_is_by_analogy": true}, {"formula": "Yb2Pd3Ge5", "space_group": "Ibam", "share_of_atoms": 0.267, "formation_energy_eV_per_atom": -0.662, "structure_is_by_analogy": true}], "energy_above_that_mixture_meV_per_atom": -22}, "measured": ["Measurements find no magnetic order (quoted by Nikiforov et al., arXiv:1806.10323, 2018).", "The measured superconducting critical temperature is 1.17 K (quoted by Ichibha et al., arXiv:2504.04297, 2025)."], "notes_on_the_results": {"notes": ["The relaxed crystal is itself among the listed phases, one from the Materials Project, and the Materials Project or the COD lists a sample in its space group.", "No lower state came from starting with parallel or opposed spins. The first, coarse run had moments, which died in the relaxation.", "Spin–orbit coupling's change in the states at the Fermi level is so large that it may come from a sharp peak in the density of states, and is then unreliable."]}, "run_times": {"relaxation_and_ground_state": ["r²SCAN single point, 11 runs: from 7 s (5 atoms, 400 k-points, light settings) to 2.8 min (10 atoms, 196 k-points, spin-polarised, light settings) on 4 vCPUs (AMD EPYC), summing to 8.5 min.", "r²SCAN single point (10 atoms, 256 k-points, spin-polarised, light settings): 45 s on 16 vCPUs (AMD EPYC).", "r²SCAN relaxation, 3 runs (5 atoms): from 59 s (972 k-points, 5 steps) to 2.5 min (400 k-points, spin-polarised, 7 steps) on 4 vCPUs (AMD EPYC), summing to 5.9 min.", "r²SCAN single point with band energies (5 atoms, 512 k-points, bands at 210 k-points): 20 s on 4 vCPUs (AMD EPYC).", "r²SCAN single point with density of states (5 atoms, 243 k-points, 1,944-point k-mesh for the density of states): 12 s on 4 vCPUs (AMD EPYC).", "r²SCAN+SOC single point with density of states (5 atoms, 243 k-points, 1,944-point k-mesh for the density of states): 24 s on 16 vCPUs (AMD EPYC).", "Together these used 78 vCPU-minutes."]}}